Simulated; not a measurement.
{"step": "Ti(CH3)Cl3* + SiCl3* → Ti(CH3)Cl2* + SiCl4*", "face": "C49-TiSi₂(021)", "about": "Part of a network of reactions for the thermal atomic layer deposition of TiSi2 on itself. The slab was cut from the crystal at rev-vdW-DF2's lattice (a = 3.537, b = 13.585, c = 3.572 Å), and is 8.6 Å thick, with its lowest 56% of atoms held and Si outermost. In rev-vdW-DF2 it had the lowest surface energy, by only 0.1%, of 34 endings of 9 low-index faces that aren't polar, each in its smallest cell, at chemical potentials midway between those of the film's equilibria with its two neighbouring solids. In rev-vdW-DF2's tests of this slab with Cl, CO and an adatom, a finer k-mesh than the energies' moved an energy of adsorption by up to 0.010 eV (0.7%), a wider cell (where the site was the same) by 0.01 eV (0.8%), and more held layers by 0.04 eV (3.3%), where the percentages are of those energies' mean size. By rev-vdW-DF2's static energies this ending would take up more Si even at the film's Si-poor limit, so a lone fragment here binds to a face that would probably be partly covered. The solid TiSi2 of a cycle's reactions is the usual form, against which this one's static energy is -0.015 eV an atom in rev-vdW-DF2. The film is taken to be this form of the crystal, though it may grow in another, or be amorphous.", "method": "Plane-wave PAW DFT in our DFT code. rev-vdW-DF2 made the structures and vibrations, from starts that learned potentials proposed, and r²SCAN+rVV10, optB88-vdW and RPBE are single points on those structures. optB88-vdW is close kin to rev-vdW-DF2, so their agreement shows little, and RPBE has no dispersion, so it binds large fragments too weakly. A star marks what is adsorbed. Each fragment is alone in its cell on a clean face, where a film that grows is crowded and rough. Energies are electronic, with no zero-point energy unless they say so. The slab is Ti30Si60, with its lowest 50 atoms held, in a cell of 1.36 nm² by 27.5 Å, with a dipole correction. Its k-mesh is 2×2 shifted for structures and 3×3 for energies, which are extrapolated from a Gaussian smearing of 0.2 eV. Each energy had a search for lower electronic states. rev-vdW-DF2's also tested for a magnet, and the other methods have spin only where it found one. Wavenumbers are with the slab held still, so by the reduced mass the stretch of a bond to one of its atoms is too low, by up to about half where that atom is much the lighter. Reactants and products are each at their lowest found, and apart, from runs that aren't among those timed here. For a metal complex that any cycle doses, a whole silane, H2, O2, O3 and N2O, that is only among the forms in which it lands from the gas. Atoms count as bonded within 1.22 times the sum of their covalent radii plus 0.1 Å, and hollows of different stacking aren't told apart.", "search": "The learned potential PET-MAD began 36 scans and 80 guesses with the bonds half made, and refined the lowest. Another learned potential climbed from 32 copies of the lowest tops. DFT tried 3 of the lowest paths, and a lower one may exist. Moves between sites and conformers are taken to be faster than the step. One calculator jumped between all these structures, which is the likely cause of any warning on its trajectory's energy.", "known_errors": ["Against 15 barriers of small molecules on Ru, Rh, Ir and NiAl, derived from measurements (three are those of functionals that match molecular beams, one of them RPBE), the mean absolute error was 0.41 eV (46% of the mean size) in rev-vdW-DF2, 0.50 (55%) in r²SCAN+rVV10, 0.35 (39%) in optB88-vdW and 0.16 (18%) in RPBE. On average rev-vdW-DF2 put the 7 from the gas 0.56 eV (77%) too low, the 5 splittings on the surface 0.29 eV (31%) too low and the 3 recombinations 0.28 eV (22%) too high. In rev-vdW-DF2, 29 differences between them of over 0.2 eV (0.87 on average) were 58% off, and 86% had the right sign. So rev-vdW-DF2 missed our pass mark (0.2 eV and 25%, with differences under 50% off and 85% right in sign). RPBE met it. Trends between faces are barely tested. No measured case had a halogen, a precursor or a large ligand, or was on Mo or a silicide.", "In all 26 whole reactions that were checked against tabulated enthalpies (of metal halides, carbonyls and RuO₄), all four methods put the way from the gaseous precursor to the film too far uphill, by a mean 1.6 to 1.9 eV a molecule (47% to 57% of the mean size). Their spread doesn't show this error, and how it's shared among the steps is unknown.", "A random 162 steps were searched again on PET-MAD alone, about three times as hard and from another seed. In rev-vdW-DF2 its top was over 0.1 eV lower (about 14% of a typical barrier) in 24, and that much higher in 11. Only 10 of the lower ones were converged saddles that lead to the products, and those were at most 0.5 eV lower.", "As a test of the program alone, VASP made r²SCAN+rVV10 single points on the same structures for 1099 steps of smaller fragments without spin. Its barriers differed from our DFT code's by a mean 0.004 eV (0.6% of their mean size), and by at most 0.03."], "outcome": "On the lowest proposed path DFT couldn't converge this step's saddle, so the barrier is only an estimate, which may be too high or too low. The top is no stationary point: DFT relaxed it with its reacting coordinates held where PET-MAD's path was highest, and with springs on any other bond within the adsorbate that was about to part. ", "reaction_energy_eV": {"rev-vdW-DF2": -0.26, "r²SCAN+rVV10": -0.31, "optB88-vdW": -0.13, "RPBE": 0.15, "range": "0.46 eV, 216% of their mean size (0.18 eV without RPBE)", "signs": "differ, but only by RPBE's"}, "in_rev-vdW-DF2": {"apart": {"Ti(CH3)Cl3*": "no bond to the slab", "SiCl3*": "Si to 1 Si", "Ti(CH3)Cl2*": "Ti to 3 Si and 3 Ti; C to 1 Si; Cl to 2 Ti", "SiCl4*": "no bond to the slab"}, "at_the_top": {"bonds_to_the_slab_Å": {"Si10–Si(s)": [2.36]}, "own_bonds_Å": {"Ti1–C2": 2.04, "Ti1–Cl6": 2.18, "Ti1–Cl7": 2.19, "Ti1–Cl8": 2.29, "Cl9–Si10": 2.08, "Si10–Cl11": 2.07, "Si10–Cl12": 2.07}, "bader_charge_e": -0.41, "bader_charges_e": {"Ti1": 1.87, "C2": -0.45, "Cl6": -0.51, "Cl7": -0.53, "Cl8": -0.6, "Cl9": -0.73, "Si10": 1.91, "Cl11": -0.73, "Cl12": -0.73}, "work_function_eV": {"clean": 4.95, "with_it": 4.98}, "largest_move_of_a_slab_atom_Å": 0.17, "wavenumbers_cm-1": "21 24 28 30 36 40 47 65 81 90 93 107 108 114 127 144 147 152 176 182 273 321 401 439 466 479 506 527 535 542 1088 1331 1339 2884 2978 3007", "structure_Å": "Ti1 0.00 0.00 3.51; C2 -0.42 1.96 3.16; H3 0.50 2.56 3.19; H4 -1.14 2.33 3.91; H5 -0.88 2.02 2.15; Cl6 0.60 -0.10 5.61; Cl7 -1.84 -1.11 3.05; Cl8 1.69 -0.66 2.11; Cl9 3.60 -5.91 2.71; Si10 2.88 -4.11 1.95; Cl11 1.04 -3.89 2.88; Cl12 4.22 -2.70 2.66; Si(s) 2.72 -4.39 -0.38"}}, "notes": ["Ti(CH3)Cl3* is taken as it lands from the gas, with no full bond from its Ti to the slab. A form with one may be much lower, and may be the one in which it lands on another face.", "SiCl4* is taken as it lands from the gas, with no full bond from its Si to the slab. A form with one may be much lower, and may be the one in which it lands on another face.", "Past the top further bonds part, to give Ti(CH3)Cl2* + SiCl3* + Cl*, so the path doesn't end at the equation's products, and any backward rate follows only from detailed balance."], "doubts": ["Some of these results are doubtful; see the notes after them."], "notes_on_the_results": {"doubts": ["Ti(CH3)Cl2* moves an atom of the slab by 1.48 Å, so it doesn't simply lie on the face as that was cut."]}, "run_times": ["a search for a fragment's poses with the learned potential PET-MAD (98 atoms): 825 s on 16 vCPUs (Intel Xeon).", "a search for a step's saddles with the learned potential PET-MAD (102 atoms): 4,653 s on 16 vCPUs (Intel Xeon).", "rev-vdW-DF2 search for a saddle and its ends in our DFT code, with the learned potential PET-MAD choosing the steps (102 atoms): 10,791 s on 16 vCPUs (Intel Xeon).", "rev-vdW-DF2 relaxation of a slab in our DFT code (90 atoms): 52 s on 16 vCPUs (Intel Xeon).", "rev-vdW-DF2 single point on a slab in our DFT code, with a search for lower electronic states, 3 runs (90 to 102 atoms): 22 to 704 s each on 16 vCPUs (AMD EPYC, Intel Xeon).", "r²SCAN+rVV10 single point on a slab in our DFT code, with a search for lower electronic states, 2 runs (90 to 102 atoms): 124 to 341 s each on 16 vCPUs (AMD EPYC, Intel Xeon).", "optB88-vdW single point on a slab in our DFT code, with a search for lower electronic states, 2 runs (90 to 102 atoms): 59 to 68 s each on 16 vCPUs (AMD EPYC, Intel Xeon).", "RPBE single point on a slab in our DFT code, with a search for lower electronic states, 2 runs (90 to 102 atoms): 38 to 90 s each on 16 vCPUs (AMD EPYC, Intel Xeon).", "searches for saddles and their ends with a learned potential, and not DFT (102 atoms): 28 s on one shared H100.", "rev-vdW-DF2 force constants of an adsorbate by finite differences in our DFT code, 2 runs (102 atoms): 1,244 to 1,318 s each on 16 vCPUs (Intel Xeon)."]}